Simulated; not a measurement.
{"formula": "Tl4Ce3ScS8", "space_group": "R-3m", "property": "band gap", "method": {"name": "HSE06, without phonons or spin–orbit coupling", "program": "dft", "known_error": "We have no test on such magnets, and in our tests on 44 magnetic insulators of 3d metals HSE06 missed the measured gap by 0.7 eV on average."}, "notes": ["Whether the gap is direct is left open, since the calculated cell is nearly 4 copies of a smaller one, whose bands it folds together.", "Spin–orbit coupling, which is left out, splits a partly filled f shell, and may change this gap markedly.", "The remaining notes are on the crystal's structure and ground state.", "r²SCAN leaves the 4f electron of trivalent Ce at the Fermi level, which can make an insulator a metal. A partly filled 4f shell has several states in r²SCAN, and a calculation can end in one that is up to 0.1 eV per atom above the lowest.", "r²SCAN+rVV10 can choose the wrong magnetic order, or give one to a crystal that really has none."], "caution": "The crystal's structure or ground state is in some doubt; see the notes after the results.", "structure": {"cell": {"a": 8.179, "c": 22.206}, "sites": [["Tl", "3a", 0, 0, 0], ["Tl", "9e", 0.5, 0, 0], ["Ce", "9d", 0.5, 0, 0.5], ["Sc", "3b", 0, 0, 0.5], ["S", "6c", 0, 0, 0.2366], ["S", "18h", 0.1563, 0.8437, 0.5664]], "relaxed_in": "r²SCAN+rVV10", "starting_structure": "a calculated one from the Alexandria database"}, "values": {"band_gap_eV": 2.04, "gap_type": null, "least_direct_gap_eV": null, "band_gap_with_spin_orbit_eV": null}, "ground_state": {"method": "r²SCAN+rVV10", "program": "dft", "energy_above_hull_meV_per_atom": 24, "band_gap_eV": 0.64, "band_gap_with_spin_orbit_eV": 0.56, "magnetic_order": "ferromagnetic", "kind_of_order_is_decided_in_this_method": false}, "notes_on_the_results": {"notes": ["HSE06 with spin–orbit coupling isn't set up here for magnets. The change that the coupling makes in r²SCAN+rVV10 would leave a gap of 1.96 eV, but what it does to this partly filled shell there needn't hold in HSE06.", "The remaining notes are on the crystal's structure and ground state.", "The magnetic order is undecided, since the lowest states are too close to rank with confidence."]}, "run_times": {"this_property": ["HSE06 single point with band energies (16 atoms, 16 k-points, bands at 2 k-points, spin-polarised): 6.9 min on 16 vCPUs (Intel Xeon)."]}}